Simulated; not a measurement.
{"formula": "V3Ir3Pt2", "space_group": "Immm", "property": "relaxed structure and formation energy", "method": {"name": "r²SCAN", "program": "dft", "known_error": "On magnetic metals in our tests, it missed measured formation enthalpies by 0.08 eV per atom and volumes by 2% on average. Its competing phases and elements may have used any of our builds. Put on one zero, their energies agreed within 0.13 meV per atom in nine of ten, but about one magnetic run in fifty ended in another state."}, "notes": ["A learned potential took the relaxation's first steps, and DFT finished it. No distortion of lower symmetry was looked for, except any that an order of spins or orbitals brings, so the crystal may be unstable against one.", "The values with spin–orbit coupling rest on a further run, with no atom moved and the spins started along c. All the others leave it out.", "The hull is built from a list of measured and predicted phases of these elements, in the same method. Most of those were relaxed by a learned potential and then loosely by DFT, which in a few left the potential's cell as it was.", "In our tests the cohesive energies of 22 transition metals missed by 0.4 eV per atom on average, and a compound carries its elements' errors in proportion.", "The states at the Fermi level are averaged over about 0.1 eV.", "A label such as V1 counts that element's sites, in the structure's order.", "The formation energy is relative to bcc V, fcc Ir and fcc Pt.", "Our list of phases has no other structure of this formula, so none was compared."], "caution": "Some of these results are doubtful; see the notes after them.", "structure": {"cell": {"a": 3.735, "b": 3.836, "c": 15.596}, "sites": [["V", "2a", 0, 0, 0], ["V", "4j", 0.5, 0, 0.379], ["Ir", "2c", 0.5, 0.5, 0], ["Ir", "4j", 0.5, 0, 0.1216], ["Pt", "4i", 0, 0, 0.2528]], "relaxed_in": "r²SCAN", "before_relaxation": {"source": "a calculated one from the Alexandria database", "space_group": "Immm", "cell": {"a": 3.768, "b": 3.867, "c": 15.681}, "sites": [["V", "2a", 0, 0, 0], ["V", "4j", 0.5, 0, 0.3786], ["Ir", "2c", 0.5, 0.5, 0], ["Ir", "4j", 0.5, 0, 0.1212], ["Pt", "4i", 0, 0, 0.2527]]}}, "values": {"formation_energy_eV_per_atom": -0.521, "energy_above_hull_meV_per_atom": 95, "cohesive_energy_eV_per_atom": 6.36, "band_gap_eV": 0.0, "states_at_fermi_level_per_eV_per_atom": 0.66, "unenhanced_sommerfeld_coefficient_mJ_per_K2_per_mol_of_atoms": 1.55, "density_g_per_cm3": 16.64, "volume_Å3_per_atom": 13.97, "magnetic_order": "antiferromagnetic", "kind_of_order_is_decided_in_this_method": false, "net_moment_μB_per_formula_unit": 0.0, "formation_energy_with_spin_orbit_eV_per_atom": -0.515, "band_gap_with_spin_orbit_eV": 0.0, "states_at_fermi_level_with_spin_orbit_per_eV_per_atom": 0.68, "dimensions_of_bonding": 3, "is_polar": false, "nearest_neighbours_Å": {"V–Ir": 2.65, "Pt–Pt": 2.68}, "neighbours": {"V1": "8 Ir (4 at 2.66 and 4 at 2.68 Å) and 4 V at 2.69 Å [cuboctahedron]", "V2": "6 Ir (2 at 2.65 and 4 at 2.68 Å), 2 V at 2.69 Å and 4 Pt (2 at 2.71 and 2 at 2.81 Å) [cuboctahedron]", "Ir1": "8 V (4 at 2.65 and 4 at 2.68 Å) and 4 Ir at 2.70 Å [cuboctahedron]", "Ir2": "6 V (2 at 2.66 and 4 at 2.68 Å), 2 Ir at 2.70 Å and 4 Pt (2 at 2.74 and 2 at 2.77 Å) [cuboctahedron]", "Pt": "4 Pt at 2.68 Å, 4 V (2 at 2.71 and 2 at 2.81 Å) and 4 Ir (2 at 2.74 and 2 at 2.77 Å) [cuboctahedron]"}, "lowest_mixture_of_other_formulas": [{"formula": "VIr3", "space_group": "P6_3/mmc", "share_of_atoms": 0.5, "formation_energy_eV_per_atom": -0.554, "structure_is_from": "the Materials Project"}, {"formula": "VPt", "space_group": "Pmma", "share_of_atoms": 0.5, "formation_energy_eV_per_atom": -0.678, "structure_is_from": "the Materials Project"}], "energy_above_that_mixture_meV_per_atom": 95}, "notes_on_the_results": {"notes": ["The VIr₃ in the mixture lies 19 meV per atom below a measured form, which is in space group Pm-3m (COD 1538096).", "The magnetic order is undecided, since the lowest states are too close to rank with confidence. Only some starts reach its moments, and DFT often gives such a metal moments that the real one lacks, so this one's may not be real."]}, "run_times": {"relaxation_and_ground_state": ["The learned potential PET-OMat, first guess at the structure, which DFT may not use (8 atoms): 11 s on 4 vCPUs (AMD EPYC).", "r²SCAN single point, 9 runs (8 atoms): from 8 s (320 k-points, light settings) to 21 s (320 k-points, spin-polarised, light settings) on 4 vCPUs, summing to 2.0 min.", "r²SCAN single point, 5 runs (16 atoms, spin-polarised): from 20 s (200 k-points, light settings) to 46 s (160 k-points, light settings) on 16 vCPUs, summing to 2.4 min.", "r²SCAN relaxation (8 atoms, 384 k-points, 5 steps): 10 s on 16 vCPUs (Intel Xeon).", "r²SCAN single point with band energies (16 atoms, 400 k-points, bands at 190 k-points, spin-polarised): 53 s on 16 vCPUs (AMD EPYC).", "r²SCAN single point with density of states (16 atoms, 98 k-points, 784-point k-mesh for the density of states, spin-polarised): 29 s on 16 vCPUs (AMD EPYC).", "r²SCAN+SOC single point with density of states (16 atoms, 98 k-points, 784-point k-mesh for the density of states): 3.6 min on 16 vCPUs (Intel Xeon).", "Together these used 2.2 vCPU-hours."]}}